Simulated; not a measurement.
{"formula": "SrCaRh2In4", "space_group": "Amm2", "property": "Bader charges", "method": {"name": "r²SCAN, with Bader's analysis of the density", "program": "our DFT code", "known_error": "In our tests on over 100 crystals, our DFT code's and VASP's mean charges of an element differed by 0.01 e in the median, and by about 0.3 e at most, in perchlorates, where our DFT code's match a calculation with all the electrons."}, "notes": ["Sites are numbered by element in the order of the structure's list, and are given only where an element's atoms differ by 0.05 e or more.", "A Bader charge is not an oxidation state: in a salt it's usually smaller, and in an alloy it also counts how the atoms share the space.", "Our own script averages the atoms' charges, and gives any maximum of the density on a bond between two like atoms of a non-metal or metalloid to those atoms.", "Electrons between the atoms, as in an electride, count as an atom's unless the density has a maximum there."], "values": {"mean_charges_e": {"Sr": 1.32, "Ca": 1.38, "Rh": -1.22, "In": -0.07}, "charges_of_unlike_sites_e": {"Rh1": -1.17, "Rh2": -1.26}, "mean_basin_volumes_Å3": {"Sr": 18.9, "Ca": 14.8, "Rh": 24.7, "In": 25.4}}, "structure": {"cell": {"a": 7.897, "b": 4.409, "c": 10.621}, "sites": [["Sr", "2a", 0, 0, 0], ["Ca", "2b", 0.5, 0, 0.1223], ["Rh", "2a", 0, 0, 0.2777], ["Rh", "2b", 0.5, 0, 0.8456], ["In", "4c", 0.2001, 0, 0.7136], ["In", "4c", 0.3068, 0, 0.408]], "relaxed_in": "r²SCAN", "starting_structure": "a calculated one from the Open Quantum Materials Database"}, "ground_state": {"method": "r²SCAN", "program": "our DFT code", "energy_above_hull_meV_per_atom": 7, "magnetic_order": "none"}, "run_times": {"this_property": ["Our DFT code, r²SCAN single point with Bader charges (8 atoms, 540 k-points): 38 s on 4 vCPUs (AMD EPYC)."]}}